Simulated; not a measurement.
{"formula": "Na2Y2HfSe6", "space_group": "C2/m", "property": "effective masses", "method": {"name": "r²SCAN+rVV10 without spin–orbit coupling or phonons, as the bare bands' conductivity masses, averaged over each edge's carriers at 300 K", "program": "The DFT code and BoltzTraP2 26.3.1", "known_error": "In our tests against HSE06 with spin–orbit coupling, r²SCAN's mean masses were 8% off for the electrons of 12 semiconductors and 13% off for the holes of nine, which were mostly too light."}, "notes": ["A carrier's mass is the harmonic mean over directions.", "The distance to the next band is the least at one k-point, among the states within 0.1 eV of the edge.", "Coordinates of k are in the reciprocal axes of the conventional cell.", "The remaining notes are on the crystal's structure and ground state.", "The gap in r²SCAN+rVV10 is typically 20 to 30% too narrow, by our tests.", "With spin–orbit coupling a gap in r²SCAN+rVV10 is usually too narrow, so it needn't be nearer the real one than the gap without."], "values": {"electron_mass_mₑ": 0.59, "electron_masses_by_direction_mₑ": {"along b": 0.45, "at 9° from the normal to the bc plane": 0.56, "at 9° from c": 0.94}, "electron_density_of_states_mass_mₑ": 1.2, "effective_density_of_conduction_states_at_300_K_per_cm3": 3.3e+19, "conduction_bottom_at": "zone-boundary point k = (0, 1, 0)", "distance_to_the_next_conduction_band_eV": 0.27, "hole_mass_mₑ": 0.65, "hole_masses_by_direction_mₑ": {"along b": 0.41, "along a": 0.51, "normal to the ab plane": 5.0}, "hole_density_of_states_mass_mₑ": 1.2, "effective_density_of_valence_states_at_300_K_per_cm3": 3.3e+19, "valence_top_at": "Γ", "distance_to_the_next_valence_band_eV": 0.0}, "structure": {"cell": {"a": 6.98, "b": 11.976, "c": 7.27, "beta": 108.93}, "sites": [["Na", "4g", 0, 0.1711, 0], ["Y", "4h", 0, 0.3335, 0.5], ["Hf", "2c", 0, 0, 0.5], ["Se", "4i", 0.2376, 0, 0.2737], ["Se", "8j", 0.236, 0.1579, 0.7282]], "relaxed_in": "r²SCAN+rVV10", "starting_structure": "a calculated one from the Alexandria database"}, "ground_state": {"method": "r²SCAN+rVV10", "program": "dft", "energy_above_hull_meV_per_atom": 25, "magnetic_order": "none"}, "run_times": {"this_property": ["r²SCAN+rVV10 single point with band energies, 6 runs (11 atoms, 32 k-points): from 14 s (bands at 63 k-points) to 46 s (bands at 320 k-points) on 16 vCPUs (Intel Xeon), summing to 2.4 min.", "BoltzTraP2, band interpolation and Boltzmann transport (11 atoms, 6 bands, 685 irreducible k-points): 23 s on 4 vCPUs (Intel Xeon).", "Together these used 39 vCPU-minutes."]}}